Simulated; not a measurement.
{"formula": "YAsS", "space_group": "Pnma", "property": "plasma frequency and Fermi velocity", "method": {"name": "r²SCAN", "program": "The DFT code and BoltzTraP2 26.3.1", "known_error": "In our tests on 28 metals, its plasma frequencies missed the measured ones by 13% in the median and were mostly too high, most of all in the magnets Fe and FeSn, at 1.7 and 2.6 times the measured."}, "caution": "Some of these results are doubtful; see the notes after them.", "structure": {"cell": {"a": 17.009, "b": 3.817, "c": 3.854}, "sites": [["Y", "4c", 0.1458, 0.25, 0.2346], ["As", "4c", 0.0015, 0.25, 0.7151], ["S", "4c", 0.313, 0.25, 0.237]], "relaxed_in": "r²SCAN", "starting_structure": "a calculated one from the Open Quantum Materials Database"}, "values": {"plasma_frequency_eV": null, "rms_fermi_velocity_1e5_m_per_s": null, "resistivity_times_mean_free_path_1e-16_ohm_m2": null}, "ground_state": {"method": "r²SCAN", "program": "dft", "energy_above_hull_meV_per_atom": 0, "magnetic_order": "none"}, "notes_on_the_results": {"notes": ["BoltzTraP2 interpolated the bands from 2672 irreducible k-points. The sums over the Fermi surface are at 300 K, without spin–orbit coupling. The plasma frequency is Drude's, unscreened. All electrons are taken to have one mean free path λ, which isn't calculated. Correlations that make electrons heavier are left out. The figures below failed a check, so they are only a guide, and aren't given as values.", "The plasma frequency is 0.55 eV along b, 0.37 along c and 0.08 along a, with a root mean square of 0.38. The root-mean-square velocity is 4.48 × 10⁵ m/s.", "The resistivity times λ is 915 × 10⁻¹⁶ Ω m² along b, 1700 along c and 24000 along a, with a harmonic mean of 1800. A product of over 999 isn't given as a value, since it is only rough, and the k-mesh's noise can make it far too low.", "With under 0.02 states per eV and atom at the Fermi level the sums are unsure, since the k-meshes may miss or misjudge such small pockets of carriers. The valence and conduction bands overlap by next to nothing, if at all, so the number of carriers depends strongly on the temperature.", "These figures aren't quite converged: between the two densest k-meshes that were used, the lowest, the middle and the highest plasma frequency differ by 0.00, 0.02 and 0.06 eV, and their root mean square by 6%.", "A plasma frequency under 0.2 eV may be mostly the k-mesh's noise.", "These figures fail our check of the slopes at some points, where the interpolated ones are about 19% too shallow.", "The remaining notes are on the crystal's structure and ground state.", "The ground state's bands, in r²SCAN, touch or overlap only slightly, and that functional can close a real gap."]}, "run_times": {"this_property": ["r²SCAN single point with band energies, 10 runs (12 atoms, 98 k-points): from 8 s (bands at 70 k-points) to 2.4 min (bands at 1,045 k-points) on 16 vCPUs, summing to 6.5 min.", "BoltzTraP2, band interpolation and Boltzmann transport, 5 runs (12 atoms): from 4 s (6 bands, 70 irreducible k-points) to 42 s (6 bands, 2,672 irreducible k-points) on 4 vCPUs (AMD EPYC), summing to 62 s.", "Together these used 1.8 vCPU-hours."]}}